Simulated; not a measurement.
{"formula": "Sr3Sb2", "space_group": "P-3m1", "property": "band gap under pressure", "method": {"name": "r²SCAN+rVV10, from cells of slightly less and more volume with the shape and atoms relaxed, at 0 K", "program": "dft", "known_error": "In our tests of r²SCAN on nine mostly stiff crystals without moments, the gap's dE/d ln V was on average 1.0 eV from the measured one and its dE/dP 7 meV per GPa, though a soft crystal's error per GPa can be many times that."}, "notes": ["The slopes leave out spin–orbit coupling, which can change them.", "The remaining notes are on the crystal's structure and ground state.", "Without spin–orbit coupling, a narrow gap in r²SCAN+rVV10 of a compound of Sb, Te, Hg or Tl can be too wide as well as too narrow."], "caution": "Some of these results are doubtful; see the notes after them.", "structure": {"cell": {"a": 5.556, "c": 7.134}, "sites": [["Sr", "1a", 0, 0, 0], ["Sr", "2d", "1/3", "2/3", 0.3134], ["Sb", "2d", "1/3", "2/3", 0.7862]], "relaxed_in": "r²SCAN+rVV10", "starting_structure": "a calculated one from the Alexandria database"}, "values": {"gap_slope_with_pressure_meV_per_GPa": -113, "gap_slope_with_log_volume_eV": 3.46, "least_direct_gap_slope_with_log_volume_eV": -0.4, "hydrostatic_bulk_modulus_GPa": 30.6}, "ground_state": {"method": "r²SCAN+rVV10", "program": "dft", "energy_above_hull_meV_per_atom": 26, "band_gap_eV": 0.73, "band_gap_with_spin_orbit_eV": 0.7, "magnetic_order": "none"}, "notes_on_the_results": {"notes": ["With 2% less and more volume (steps of 0.02 in ln V), and the shape and atoms relaxed, the pressure changes by +0.65 and −0.57 GPa, which is a bulk modulus of 30.6 GPa. Each 1% of volume changes a by 0.16% and c by 0.67%.", "The r²SCAN+rVV10 gap changes by −70 meV when squeezed and by +69 meV when stretched, so dE/d ln V is 3.46 eV and dE/dP is −113.2 meV per GPa.", "The least direct gap changes by +6 meV when squeezed and by −10 meV when stretched, so its dE/d ln V is −0.40 eV and its dE/dP is 13.2 meV per GPa.", "A slope of under 1 eV in the volume is within the method's error, so even its sign is unsure.", "The remaining notes are on the crystal's structure and ground state.", "The crystal lies 26 meV per atom above another structure of this formula, one built by analogy with a form of Ca₂CdSb₂, in space group Pnma."]}, "run_times": {"this_property": ["r²SCAN+rVV10 relaxation in a fixed cell, 7 runs (5 atoms, 288 k-points): from 5 s (1 step) to 10 s (3 steps) on 16 vCPUs, summing to 48 s.", "r²SCAN+rVV10 single point with band energies, 3 runs (5 atoms, 144 k-points, bands at 30 k-points): 11 s each on 4 vCPUs (Intel Xeon), summing to 33 s.", "Together these used 15 vCPU-minutes."]}}